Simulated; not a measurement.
{"formula": "PdNb3S6", "space_group": "R-3", "property": "Bader charges", "method": {"name": "r²SCAN, with Bader's analysis of the density", "program": "our DFT code", "known_error": "In our tests on over 100 crystals, our DFT code's and VASP's mean charges of an element differed by 0.01 e in the median, and by about 0.3 e at most, in perchlorates, where our DFT code's match a calculation with all the electrons."}, "notes": ["A Bader charge is not an oxidation state: in a salt it's usually smaller, and in an alloy it also counts how the atoms share the space.", "Our own script averages the atoms' charges, and gives any maximum of the density on a bond between two like atoms of a non-metal or metalloid to those atoms.", "Electrons between the atoms, as in an electride, count as an atom's unless the density has a maximum there."], "caution": "The crystal's structure or ground state is in some doubt; see the notes after the results.", "structure": {"cell": {"a": 5.919, "c": 18.315}, "sites": [["Pd", "3a", 0, 0, 0], ["Nb", "3b", 0, 0, 0.5], ["Nb", "6c", 0, 0, 0.1689], ["S", "18f", 0.0012, 0.3389, 0.0836]], "relaxed_in": "r²SCAN", "starting_structure": "a calculated one from the Alexandria database"}, "values": {"mean_charges_e": {"Pd": 0.38, "Nb": 1.76, "S": -0.94}, "mean_basin_volumes_Å3": {"Pd": 15.8, "Nb": 12.4, "S": 22.0}}, "ground_state": {"method": "r²SCAN", "program": "our DFT code", "energy_above_hull_meV_per_atom": 90, "magnetic_order": "ferromagnetic", "kind_of_order_is_decided_in_this_method": false}, "notes_on_the_results": {"notes": ["The remaining notes are on the crystal's structure and ground state.", "Another structure of this formula, one from OQMD in space group P6_322, lies 85 meV per atom below the crystal.", "The magnetic order is undecided, since the lowest states are too close to rank with confidence. DFT often gives a metal weak moments that the real one lacks, so this one's may not be real."]}, "run_times": {"this_property": ["Our DFT code, r²SCAN single point with Bader charges (10 atoms, 648 k-points, spin-polarised): 25 s on 16 vCPUs (AMD EPYC)."]}}